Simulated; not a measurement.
{"film": "amorphous InGaZnO₄ (cooled at 270 K/ps)", "defect": "one added H", "method": "Plane-wave PAW DFT in VASP 6.6.1, with the potentials In_d, Ga_d_GW, Zn, O and H, at 450 eV, in a periodic amorphous cell of about 72 metal atoms, made self-consistent at the one k-point (¼, ¼, ¼). Each run begins with a rough one in PBEsol, which in a charged cell gives a BRMIX warning, as it starts from neutral atoms. Every run is a single point at a structure that r²SCAN relaxed in our DFT code, in a cell that a learned potential had quenched. A defect's structure is a minimum from a search about one site. It needn't be the lowest there, nor its charge the stable one. The cell has one defect for about 100 O, and a uniform background cancels any charge. Its O are matched to the perfect film's by the least movement, which also names any vacant site, and a distance from the defect is from the nearest of that site and its H. r²SCAN and LAK are meta-GGAs, and HSE06 is a screened hybrid. A quadrupole coupling, as NMR sees it, is C_Q = eQV_zz/h, where V_zz is the largest principal value in size of the electric field gradient at the nucleus, with the atoms at rest and no spin. η is that tensor's asymmetry, from 0 to 1, and near 1 the sign of C_Q means little. Q is 2.85783 for ²H, −25.58 for ¹⁷O, 772 for ¹¹⁵In, 107 for ⁷¹Ga and 122 for ⁶⁷Zn, in mb (Pyykkö, Mol. Phys. 116, 1328, 2018), the last good to 8%. The cores are frozen, so their polarisation is left out. The atoms described are any H, any hydroxyl's O, the nearest metal to any H on metal and, where electrons are trapped, the nearby metal or pair of metals whose spheres gain most s electrons in r²SCAN. Beside an H, those must also match the metals that hold the electrons in our DFT code. If that leaves no O or no metal, the most changed one is added, which is that within 4 Å whose 1s level the defect moves most, up or down. In, Ga and Zn count as bonded to O within 2.65, 2.35 and 2.5 Å, and to H within 2.45, 2.2 and 2.25, and H to O within 1.3.", "film's_making": "The film is modelled by 8 cubic, periodic and stoichiometric cells of 168 atoms, with no surface and no hydrogen of their own. A learned potential cooled each from a melt, at 270 K/ps from 1,900 to 700 K, at no pressure. r²SCAN relaxed the cells to zero pressure, though a cube keeps a shear stress of about 1 GPa, and aged them: it put a vacancy (neutral, and +2) or a proton at each O, or a hydride beside each metal atom, relaxed, undid that and relaxed again, and kept any form that was over 0.04 eV lower with no O–O or metal–metal bond. A wider search can still find lower ones. A sputtered or ALD film isn't made so, and its structure may differ.", "known_errors": "Against PySCF's r²SCAN with all electrons in 11 small molecules, the gradients at In, Ga and Zn were on average 10 to 12% too small with the usual potentials, and 2 to 4% with semicore ones, which free the next s and p shells. With either they were about 4% too small at O, and 3% too large at H. In four cells of amorphous InGaZnO₄, semicore potentials raised In's by 10%, Ga's by 9% and Zn's by 4%. No value here is corrected for that. In five defects' cells with the usual potentials, a cutoff of 600 eV or four k-points moved an element's in r²SCAN by under 1% on average. No larger cell was tried, and no second code has repeated a film.", "lab_check": "Against seven measured couplings of Zn, Ga and O in crystalline oxides and hydroxides, r²SCAN's median miss was 20%, which misses our bar of 15%, LAK's 20% and HSE06's 18%. r²SCAN's were 20 to 26% too small at three Ga, 43% at the one Zn, and up to 17% too large at three O. With semicore potentials, which we tried afterwards, its median miss was 18%. We found none at In or H, or in a film.", "series": "Quadrupole couplings: added H atoms in amorphous InGaZnO₄ (cooled at 270 K/ps)", "cell": {"name": "cell 3, site 101", "atoms_with_no_defect": "In24 Ga24 Zn24 O96", "side_Å": 13.01, "film's_density_g/cm³": 5.75}, "charge": "−1", "hydrogen_is": "a hydroxyl", "atoms_within_4_Å_of_the_defect_or_described_below,_by_their_numbers_in_this_cell,_xyz_in_Å": "H 168: 0.00 0.00 0.00; O 147: -0.89 -0.02 -0.37; In 18: -2.05 -1.81 -0.08; In 16: -1.06 0.15 -2.58; O 146: -0.20 -2.83 0.47; O 101: 0.36 0.46 3.00; Ga 30: 1.64 -2.75 0.49; O 104: 2.32 -2.27 -1.14; O 113: 2.35 -1.73 1.84; In 19: 1.35 2.21 2.29; Zn 58: 0.91 -2.16 -2.57; O 108: 0.34 1.64 -3.06; O 117: 0.49 3.38 0.80; O 154: 2.86 0.39 -2.04; O 77: -2.65 -1.24 -2.02; O 80: 3.00 1.27 1.56; Zn 62: 1.45 0.07 -3.34; O 119: -2.72 1.60 -2.00; O 150: -3.72 -0.53 0.40", "about_this_form": ["In r²SCAN this form's highest filled level lies over the conduction edge or within 0.3 eV of it, so in a larger cell the band may take its electrons.", "Its H is bonded as at charge +1, and metals nearby trap the two further electrons. Except in Ga-rich films with no In, such forms nearly always lie over their site's form at +1 in HSE06, even with the Fermi level at the conduction edge."], "nuclei": [{"nucleus": "²H of atom 168", "is": "a hydroxyl's H", "neighbours_(and_how_many_O_each_metal_has)": "nearest O at 0.963 and 2.88 Å; its O has In at 2.15 Å (6 O), In at 2.23 Å (5 O)", "C_Q_MHz": {"r²SCAN": 0.318, "LAK": 0.319, "HSE06": 0.319}, "η": {"r²SCAN": 0.03, "LAK": 0.03, "HSE06": 0.03}}, {"nucleus": "¹⁷O of atom 147", "is": "a hydroxyl's O", "neighbours_(and_how_many_O_each_metal_has)": "In at 2.15 Å (6 O), In at 2.23 Å (5 O); H at 0.963 Å", "from_the_defect_Å": 0.96, "in_the_perfect_film": "Zn at 1.87 Å (4 O), Zn at 1.94 Å (4 O), In at 2.03 Å (5 O)", "moved_from_there_Å": 2.52, "in_the_perfect_film_in_r²SCAN": {"C_Q_MHz": 4.22, "η": 0.95}, "C_Q_MHz": {"r²SCAN": -7.29, "LAK": -7.45, "HSE06": -7.36}, "η": {"r²SCAN": 0.64, "LAK": 0.58, "HSE06": 0.67}}, {"nucleus": "⁶⁷Zn of atom 58", "is": "a metal with a share of the trapped electrons", "neighbours": "O at 1.93, 2.02 and 2.24 Å; nearest metal Zn at 2.42 Å", "from_the_defect_Å": 3.48, "in_the_perfect_film": "O at 1.87, 1.92, 1.96 and 2.10 Å; nearest metal Zn at 2.89 Å", "moved_from_there_Å": 0.54, "s_electrons_gained_in_r²SCAN": 0.09, "in_the_perfect_film_in_r²SCAN": {"C_Q_MHz": 22.6, "η": 0.38}, "C_Q_MHz": {"r²SCAN": 24.7, "LAK": 25.6, "HSE06": 25.8}, "η": {"r²SCAN": 0.63, "LAK": 0.64, "HSE06": 0.67}}, {"nucleus": "⁶⁷Zn of atom 62", "is": "a metal with a share of the trapped electrons", "neighbours": "O at 1.91, 1.94 and 1.94 Å; nearest metal Zn at 2.42 Å", "from_the_defect_Å": 3.64, "in_the_perfect_film": "O at 1.91, 1.91, 1.94 and 1.95 Å; nearest metal In at 2.80 Å", "moved_from_there_Å": 0.15, "s_electrons_gained_in_r²SCAN": 0.05, "in_the_perfect_film_in_r²SCAN": {"C_Q_MHz": 13.0, "η": 0.45}, "C_Q_MHz": {"r²SCAN": 10.4, "LAK": 9.4, "HSE06": -8.9}, "η": {"r²SCAN": 0.83, "LAK": 0.96, "HSE06": 0.94}}], "other_atoms_within_4_Å": {"columns": "the atom (and its neighbours), its distance from the defect in Å, C_Q in MHz in the perfect film in r²SCAN, the same here in r²SCAN, LAK and HSE06, and η here in r²SCAN", "rows": ["In 18 (6 O, was 5 O) 2.73 295 228 225 239 0.80", "In 16 (5 O) 2.79 218 -174 -170 -179 0.24", "O 146 (In2Ga) 2.88 5.46 4.79 4.40 5.12 0.69", "O 101 (In2Ga) 3.05 5.34 5.36 4.94 5.59 0.48", "Ga 30 (4 O) 3.24 9.4 7.9 7.9 8.4 0.41", "O 104 (Ga2Zn) 3.44 5.04 5.02 4.67 5.24 0.69", "O 113 (InGaZn) 3.45 6.01 5.86 5.38 6.12 0.40", "In 19 (5 O) 3.46 235 234 230 246 0.55", "O 108 (In2Zn) 3.49 -4.90 -5.20 -4.69 -5.46 0.65", "O 117 (In2Zn) 3.51 5.39 5.54 5.18 5.71 0.56", "O 154 (Ga2Zn) 3.53 4.79 4.75 4.32 4.96 0.69", "O 77 (In3Zn) 3.56 -2.55 -2.18 -2.03 -2.42 0.27", "O 80 (InZn2) 3.61 4.64 4.59 4.06 4.85 0.65", "O 119 (In3Zn) 3.74 3.33 3.20 2.96 3.37 0.56", "O 150 (InGaZn) 3.78 5.00 4.49 4.13 4.67 0.85"]}, "run_times": ["r²SCAN ground state, with core levels and field gradients, in VASP, 2 runs (168 to 169 atoms): 626 to 688 s each on 16 vCPUs (AMD EPYC).", "LAK ground state, with core levels and field gradients, in VASP (169 atoms): 572 s on 16 vCPUs (AMD EPYC).", "HSE06 ground state, with core levels and field gradients, in VASP (169 atoms): 2,764 s on 16 vCPUs (Intel Xeon)."]}